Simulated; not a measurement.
{"formula": "Ag2Zn2Mo3O12", "space_group": "P1", "property": "refractive index and optical absorption", "method": {"name": "r²SCAN by independent particles, moved to HSE06's gap, without excitons, local fields, phonons or spin–orbit coupling", "program": "dft", "known_error": "In our tests on 54 crystals with direct gaps over 1.2 eV, it missed the refractive index measured below the gap by 3% on average, while Abbe numbers were about a quarter too high, and absorption near the edge was often only half the measured."}, "notes": ["The onsets share the error of HSE06's gap. In our tests on 25 oxides of early transition metals to which it gave 2 to 4 eV, HSE06 missed the measured gap, mostly an edge of absorption, by 0.4 eV on average, and was usually too wide.", "Coordinates of k are in the reciprocal axes of the conventional cell.", "The remaining notes are on the crystal's structure and ground state.", "r²SCAN puts Cu's and Ag's filled d levels too high, so such a compound's gap is typically 0.8 to 1.5 eV too narrow, and can close."], "caution": "The crystal's structure or ground state is in some doubt; see the notes after the results.", "values": {"refractive_index_at_long_wavelengths": 2.08, "electronic_permittivity": 4.33, "refractive_index_at_589_nm": 2.15, "refractive_index_at_589_nm_by_polarisation": {"at 38° from c": 2.13, "at 26° from a": 2.15, "at 23° from b": 2.17}, "birefringence_at_long_wavelengths": 0.033, "birefringence_at_589_nm": 0.04, "abbe_number": 22, "onset_of_direct_absorption_at_1_per_μm_eV": 3.82, "onset_above_band_gap_eV": 0.27, "onset_of_direct_absorption_at_10_per_μm_eV": 4.26, "direct_absorption_at_589_nm_per_μm": 0, "efficiency_of_an_ideal_solar_cell_0.5_μm_thick_by_direct_absorption_percent": 0.4}, "structure": {"cell": {"a": 6.99, "b": 8.678, "c": 10.314, "alpha": 107.79, "beta": 104.95, "gamma": 103.58}, "sites": [["Ag", "1a", 0, 0, 0], ["Ag", "1a", 0.1476, 0.163, 0.6979], ["Ag", "1a", 0.3227, 0.2962, 0.289], ["Ag", "1a", 0.6434, 0.1427, 0.6338], ["Zn", "1a", 0.0291, 0.6076, 0.7453], ["Zn", "1a", 0.2881, 0.6809, 0.536], ["Zn", "1a", 0.6301, 0.4455, 0.1223], ["Zn", "1a", 0.6929, 0.8431, 0.1623], ["Mo", "1a", 0.0764, 0.3955, 0.0045], ["Mo", "1a", 0.2514, 0.8955, 0.2786], ["Mo", "1a", 0.4442, -0.0218, 0.8783], ["Mo", "1a", 0.5367, 0.5528, 0.8082], ["Mo", "1a", 0.7763, 0.7321, 0.4739], ["Mo", "1a", 0.8729, 0.3083, 0.4051], ["O", "1a", -0.0164, 0.665, 0.5592], ["O", "1a", -0.0009, 0.8724, 0.1591], ["O", "1a", 0.1069, 0.515, 0.8965], ["O", "1a", 0.127, 0.4165, 0.4131], ["O", "1a", 0.1885, 0.8713, 0.8693], ["O", "1a", 0.2186, 0.7784, 0.3883], ["O", "1a", 0.3269, 0.4244, 0.1276], ["O", "1a", 0.3356, 0.627, 0.7254], ["O", "1a", 0.3885, 0.114, 0.3967], ["O", "1a", 0.4054, 0.8271, 0.178], ["O", "1a", 0.4456, 0.9372, 0.6979], ["O", "1a", 0.4513, 0.3281, 0.7167], ["O", "1a", 0.4937, 0.1993, 0.9638], ["O", "1a", 0.5398, 0.6332, 0.4909], ["O", "1a", 0.5832, 0.5917, -0.0045], ["O", "1a", 0.636, 0.9177, -0.0158], ["O", "1a", 0.6849, 0.3737, 0.3007], ["O", "1a", 0.74, 0.6976, 0.2882], ["O", "1a", 0.7714, 0.6426, 0.7857], ["O", "1a", 0.8188, 0.0881, 0.3168], ["O", "1a", 0.8446, 0.954, 0.5672], ["O", "1a", 0.8771, 0.3502, 0.5874], ["O", "1a", 0.9102, 0.4497, 0.0992], ["O", "1a", 0.9599, 0.1757, 0.8805]], "relaxed_in": "r²SCAN", "starting_structure": "a calculated one from the Materials Project"}, "ground_state": {"method": "r²SCAN", "program": "dft", "energy_above_hull_meV_per_atom": 3, "magnetic_order": "none"}, "notes_on_the_results": {"notes": ["Every transition is moved up by 1.09 eV, which makes the least direct gap 3.64 eV, as in HSE06. The band gap in HSE06 is 3.56 eV, and without phonons nothing is absorbed between the two.", "The transition across r²SCAN's least direct gap, at a point near k = (0.09, 0.46, −0.21), is weak: its Kane energy 2|p|²/m is 0.02 eV, as a mean over polarisations. The first transition at that point whose mean Kane energy is 1 eV or more lies 2.35 eV higher.", "Some polarisation reaches 1 per μm at 3.65 eV, and at 3.90 eV all of them do, a spread of 0.25 eV. The first polarisation lies at 46° from c and the last at 17° from a, 69° apart. In between, the strongest absorption falls back to 0.70 per μm, at 3.74 eV.", "Up to 11 eV, the mean ε₂, smoothed by 0.1 eV, has peaks of 4.6 at 6.4 eV and 5.2 at 8.0 eV.", "The remaining notes are on the crystal's structure and ground state.", "The crystal's relaxation moved far from the starting structure."]}, "run_times": {"this_property": ["HSE06 single point with band energies (38 atoms, 24 k-points, bands at 5 k-points): 89 s on 32 vCPUs (AMD EPYC).", "r²SCAN single point with independent-particle optics (38 atoms, 36 k-points, 321 bands, k·p interpolation between the k-points): 2.3 min on 16 vCPUs (AMD EPYC).", "r²SCAN single point with independent-particle optics (38 atoms, 36 k-points, 1 k-point for the optics, 90 empty bands): 64 s on 16 vCPUs (AMD EPYC).", "Together these used 1.7 vCPU-hours."]}}